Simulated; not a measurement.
{"formula": "CaYMg", "space_group": "I4mm", "property": "altermagnetism and spin splitting", "method": {"name": "r²SCAN", "program": "dft", "known_error": "Its classing of a given order agreed with a second analysis for all 137 antiferromagnets in our tests, so it is as sure as the calculated order and structure."}, "caution": "The crystal's structure or ground state is in some doubt; see the notes after the results.", "values": {"is_altermagnet": false, "largest_spin_moment_within_a_sphere_μB": 0.21}, "structure": {"cell": {"a": 3.791, "c": 13.472}, "sites": [["Ca", "2a", 0, 0, 0], ["Y", "2a", 0, 0, 0.2975], ["Mg", "2a", 0, 0, 0.6571]], "relaxed_in": "r²SCAN", "starting_structure": "a calculated one from the Alexandria database"}, "ground_state": {"method": "r²SCAN", "program": "dft", "energy_above_hull_meV_per_atom": 75, "magnetic_order": "antiferromagnetic", "kind_of_order_is_decided_in_this_method": false}, "notes_on_the_results": {"notes": ["In the calculated order, spins are parallel out to 5.36 Å, and opposed in all of the Y–Y pairs at 7.25 Å and in none at 7.58 Å. The real crystal's pattern can be another.", "It isn't an altermagnet, since a translation takes one spin's atoms to the other's, which makes the two spins' bands the same at every k-point. None of the orders that were searched is one.", "The remaining notes are on the crystal's structure and ground state.", "Another structure of this formula, one from Alexandria in space group P4/nmm, lies 45 meV per atom below the crystal.", "The magnetic order is undecided, since the lowest states are too close to rank with confidence. DFT often gives a metal weak moments that the real one lacks, so this one's may not be real."]}}